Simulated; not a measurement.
{"formula": "Cu2TeCl6", "space_group": "R-3", "property": "refractive index and optical absorption", "method": {"name": "r²SCAN+rVV10 by independent particles, moved to HSE06's gap, without excitons, local fields, phonons or spin–orbit coupling", "program": "dft", "known_error": "In our tests on 54 crystals with direct gaps over 1.2 eV, it missed the refractive index measured below the gap by 3% on average, while Abbe numbers were about a quarter too high, and absorption near the edge was often only half the measured."}, "notes": ["Local fields would lower the index and the absorption most for light polarised perpendicular to its layers. In our tests on four layered semiconductors, that index less the one within the layers was 0.2 to 0.6 too high, so a large birefringence may be half the real one, and a small one many times too small or of the wrong sign. If p, d or f levels of Te form a band edge, spin–orbit coupling mixes them, which can brighten a weak or forbidden transition, though not one that parity forbids, and can shrink the spread between polarisations.", "The onsets share the error of HSE06's gap. In our tests on 80 compounds of Cu or Ag, HSE06 missed the measured gap by 0.35 eV on average, and was usually too narrow.", "Coordinates of k are in the reciprocal axes of the conventional cell.", "The remaining notes are on the crystal's structure and ground state.", "r²SCAN binds monovalent Cu in halides too weakly against divalent Cu and the metal, by 0.3 to 0.5 eV for each Cu atom in our tests against measurement. So it makes the real CuCl, CuBr and CuI unstable, and halides with less Cu too stable.", "r²SCAN+rVV10 puts Cu's and Ag's filled d levels too high, so such a compound's gap is typically 1 to 2 eV too narrow, and can close.", "With spin–orbit coupling a gap in r²SCAN+rVV10 is usually too narrow, so it needn't be nearer the real one than the gap without."], "caution": "Some of these results are doubtful; see the notes after them.", "structure": {"cell": {"a": 6.414, "c": 17.802}, "sites": [["Cu", "6c", 0, 0, 0.2536], ["Te", "3a", 0, 0, 0], ["Cl", "18f", -0.0128, 0.324, 0.9165]], "relaxed_in": "r²SCAN+rVV10", "starting_structure": "a calculated one, made by putting other elements into a structure from the Materials Project or the Crystallography Open Database and relaxing it with the learned potential PET-OMat"}, "values": {"refractive_index_at_long_wavelengths": 2.36, "electronic_permittivity": 5.57, "refractive_index_at_589_nm": 2.65, "refractive_index_at_589_nm_by_polarisation": {"across c": 2.77, "along c": 2.37}, "birefringence_at_long_wavelengths": 0.257, "birefringence_at_589_nm": 0.399, "abbe_number": 4.2, "onset_of_direct_absorption_at_1_per_μm_eV": 2.79, "onset_above_band_gap_eV": 0.19, "onset_of_direct_absorption_at_10_per_μm_eV": 2.88, "direct_absorption_at_589_nm_per_μm": 0, "efficiency_of_an_ideal_solar_cell_0.5_μm_thick_by_direct_absorption_percent": 6.7}, "ground_state": {"method": "r²SCAN+rVV10", "program": "dft", "energy_above_hull_meV_per_atom": 63, "magnetic_order": "none"}, "notes_on_the_results": {"notes": ["Every transition is moved up by 1.09 eV, which makes the least direct gap 2.79 eV, as in HSE06. The band gap in HSE06 is 2.59 eV, and without phonons nothing is absorbed between the two.", "The transition across r²SCAN+rVV10's least direct gap, at a point near k = (0, 0, 0.39), is weak: its Kane energy 2|p|²/m is 0.82 eV, as a mean over polarisations (1.2 across c and 0.00 along c). That is summed over the 2 transitions within about 0.03 eV of the lowest. The first transition at that point whose mean Kane energy is 1 eV or more lies 2.19 eV higher. But absorption is strong just above that gap, so the transition across the least direct gap doesn't describe the edge.", "Some polarisation reaches 1 per μm at 2.79 eV, and at 2.88 eV all of them do, a spread of 0.10 eV. By axis, it is first reached at 2.79 eV across c and 2.88 eV along c.", "Up to 10 eV, the mean ε₂, smoothed by 0.1 eV, has peaks of 11 at 3.2 eV, 6.5 at 5.1 eV and 6.5 at 6.4 eV.", "Sunlight (AM1.5G) offers 5.1 mA/cm² above the band gap of 2.59 eV, of which a film 500 nm thick on a mirror, with no reflection at its front, absorbs 3.2 by direct transitions. With only the radiative loss of a perfect absorber with that gap, a film's efficiency would be 6.7%.", "Spin–orbit coupling, which is left out, narrows the least direct gap by 0.33 eV, and may move the onsets by as much. The Abbe number would be lower, with the edge so near to blue light. A solar cell's efficiency could be far from this one."]}, "run_times": {"this_property": ["HSE06 single point with band energies (9 atoms, 4×4×4 k-mesh, bands at 4 k-points): 13 s on 16 vCPUs (AMD EPYC).", "r²SCAN+rVV10 single point with independent-particle optics (9 atoms, 98 k-points, 88 bands, k·p interpolation between the k-points): 56 s on 4 vCPUs (Intel Xeon).", "r²SCAN+rVV10 single point with independent-particle optics (9 atoms, 98 k-points, 1 k-point for the optics, 16 empty bands): 29 s on 4 vCPUs (Intel Xeon).", "Together these used 9.1 vCPU-minutes."]}}